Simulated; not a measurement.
{"formula": "Rb2Te", "space_group": "Fm-3m", "property": "effective masses", "method": {"name": "r²SCAN+rVV10 without spin–orbit coupling or phonons, as the bare bands' conductivity masses, averaged over each edge's carriers at 300 K", "program": "The DFT code and BoltzTraP2 26.3.1", "known_error": "We have no test on bands as narrow as its holes', whose masses depend strongly on the functional, and whose real carriers often hop as small polarons, while in our tests the electrons' masses of 12 semiconductors were 8% off HSE06's."}, "notes": ["The distance to the next band is the least at one k-point, among the states within 0.1 eV of the edge.", "Spin–orbit coupling on its heavy atoms can change the masses markedly.", "Spin–orbit coupling splits a degenerate valence top, and in our tests on nine cubic crystals made the holes' density-of-states mass 1.8 times lighter.", "The remaining notes are on the crystal's structure and ground state.", "A real form can lie above another if it is made at high pressure or temperature. DFT can also misrank two forms, as r²SCAN puts rutile above anatase, and hcp Co above bcc.", "The gap in r²SCAN+rVV10 is typically 20 to 30% too narrow, by our tests.", "With spin–orbit coupling a gap in r²SCAN+rVV10 is usually too narrow, so it needn't be nearer the real one than the gap without."], "caution": "The crystal's structure or ground state is in some doubt; see the notes after the results.", "values": {"electron_mass_mₑ": 0.32, "electron_density_of_states_mass_mₑ": 0.31, "effective_density_of_conduction_states_at_300_K_per_cm3": 4.4e+18, "conduction_bottom_at": "Γ", "distance_to_the_next_conduction_band_eV": 2.44, "hole_mass_mₑ": 8.6, "hole_density_of_states_mass_mₑ": 21, "effective_density_of_valence_states_at_300_K_per_cm3": 2.5e+21, "valence_top_at": "X", "distance_to_the_next_valence_band_eV": 0.0}, "structure": {"cell": {"a": 8.476}, "sites": [["Rb", "8c", 0.25, 0.25, 0.25], ["Te", "4a", 0, 0, 0]], "relaxed_in": "r²SCAN+rVV10", "starting_structure": "a calculated one from the Materials Project"}, "ground_state": {"method": "r²SCAN+rVV10", "program": "dft", "energy_above_hull_meV_per_atom": 8, "magnetic_order": "none"}, "notes_on_the_results": {"notes": ["Two bands meet at the valence top.", "The remaining notes are on the crystal's structure and ground state.", "The crystal lies 8 meV per atom above another structure of this formula, one from the Materials Project in space group Pnma."]}, "run_times": {"this_property": ["r²SCAN+rVV10 single point with band energies, 6 runs (3 atoms, 4×4×4 k-mesh): from 6 s (bands at 20 k-points) to 17 s (bands at 320 k-points) on 4 vCPUs (AMD EPYC), summing to 59 s.", "BoltzTraP2, band interpolation and Boltzmann transport (3 atoms, 4 bands, 194 irreducible k-points): 13 s on 4 vCPUs (AMD EPYC).", "Together these used 4.8 vCPU-minutes."]}}